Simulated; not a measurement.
{"formula": "TmIn3", "space_group": "Pm-3m", "property": "relaxed structure and ground state", "method": {"name": "optB88-vdW", "program": "VASP 6.6.1", "in_general": "The crystal is relaxed with density functional theory in VASP, a plane-wave PAW code, using optB88-vdW, a nonlocal van der Waals functional, with spin. DFT starts from a learned potential's guess (PET-MAD or PET-OMat) where that lies near the starting structure, and from the starting structure too where the guess goes far. A few collinear magnetic orders are tried wherever a moment survives, and the relaxation keeps the starting symmetry unless such an order lowers it. All this is at 0 K, for perfectly ordered crystals, without zero-point energy, spin–orbit coupling or a Hubbard U. VASP gives the energies, forces and stresses, and our own optimiser moves the atoms and the cell, with the stress corrected for the finite cutoff.", "caveats": ["Holding 4f in the core can leave false steps in formation energy against La and Lu, which keep it in the valence. We haven't measured them in optB88-vdW. A frozen 4f shell overstates the lanthanides' contraction. In our r²SCAN tests against measured cells, insulators' volumes were typically 2% too large with Pr or Nd and 1 to 2% too small with Dy to Tm, against 0.5% too large with Y, La or Lu.", "Our PAW files hold the 4f electrons of Tm in the core, as those of a trivalent ion, so its 4f moments and levels are left out unless a method treats that shell by name."]}, "notes": ["Tm is calculated as trivalent, with its 4f electrons held in the core, so their moment and levels are left out.", "Holding 4f in the core can leave false steps in formation energy against La and Lu, which keep it in the valence. We haven't measured them in optB88-vdW. A frozen 4f shell overstates the lanthanides' contraction. In our r²SCAN tests against measured cells, insulators' volumes were typically 2% too large with Pr or Nd and 1 to 2% too small with Dy to Tm, against 0.5% too large with Y, La or Lu."], "values": {"volume_Å3_per_atom": 24.49, "density_g_per_cm3": 8.7, "formation_energy_eV_per_atom": -0.367, "band_gap_eV": 0.0, "magnetic_order_without_4f_moments": "none"}, "structure": {"cell": {"a": 4.61}, "sites": [["Tm", "1a", 0, 0, 0], ["In", "3c", 0, 0.5, 0.5]], "relaxed_in": "optB88-vdW", "starting_structure": "a measured one from the Crystallography Open Database", "before_relaxation": {"space_group": "Pm-3m", "cell": {"a": 4.549}, "sites": [["Tm", "1a", 0, 0, 0], ["In", "3c", 0, 0.5, 0.5]]}}, "measured": ["Measured at an unlisted temperature: a = 4.549 Å (Yatsenko et al., Journal of the Less-Common Metals 90, 95, 1983; COD 1539395). The relaxed volume is 4.1% larger."], "notes_on_the_results": {"notes": ["Relaxed TmIn₃: space group Pm-3m, 4 atoms in the primitive cell, 24.49 Å³ per atom, 8.70 g/cm³", "Neighbours: Tm has 12 In at 3.26 Å [cuboctahedron]. In has 4 Tm at 3.26 Å and 8 In at 3.26 Å [cuboctahedron].", "Formation energy: −0.367 eV per atom, from hcp Tm (space group P6_3/mmc) and tetragonal In (space group I4/mmm).", "Magnetism: no moments survive from a start with parallel spins. Tm's 4f moment is left out, since its 4f electrons are held in the core.", "Band gap (optB88-vdW): none, so it is a metal. The density of states at the Fermi level, averaged over about 0.1 eV, is 0.47 per eV per atom."]}, "run_times": {"this_calculation": ["VASP, optB88-vdW single point (4 atoms, 54 k-points, spin-polarised, light settings): 27 s on 16 vCPUs (Intel Xeon).", "The learned potential PET-OMat, finite-difference Hessian to precondition DFT's relaxation, 2 runs (4 atoms): 9 to 10 s each on 4 vCPUs (AMD EPYC).", "VASP, optB88-vdW relaxation, 2 runs (4 atoms, 3 steps): 64 s (256 k-points) and 84 s (1,024 k-points) on 16 vCPUs (Intel Xeon).", "VASP, optB88-vdW single point with band energies (4 atoms, 500 k-points, bands at 55 k-points): 34 s on 16 vCPUs (Intel Xeon).", "Together these used 57 vCPU-minutes."]}}